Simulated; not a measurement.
{"formula": "PdInGa5", "space_group": "P4/mmm", "property": "Bader charges", "method": {"name": "r²SCAN, with Bader's analysis of the density", "program": "our DFT code", "known_error": "In our tests on over 100 crystals, our DFT code's and VASP's mean charges of an element differed by 0.01 e in the median, and by about 0.3 e at most, in perchlorates, where our DFT code's match a calculation with all the electrons."}, "notes": ["Sites are numbered by element in the order of the structure's list, and are given only where an element's atoms differ by 0.05 e or more.", "A Bader charge is not an oxidation state: in a salt it's usually smaller, and in an alloy it also counts how the atoms share the space.", "Our own script averages the atoms' charges, and gives any maximum of the density on a bond between two like atoms of a non-metal or metalloid to those atoms.", "Electrons between the atoms, as in an electride, count as an atom's unless the density has a maximum there."], "values": {"mean_charges_e": {"Pd": -0.8, "In": 0.23, "Ga": 0.11}, "charges_of_unlike_sites_e": {"Ga1": -0.11, "Ga2": 0.17}, "mean_basin_volumes_Å3": {"Pd": 20.0, "In": 21.2, "Ga": 18.5}}, "structure": {"cell": {"a": 4.122, "c": 7.855}, "sites": [["Pd", "1a", 0, 0, 0], ["In", "1b", 0, 0, 0.5], ["Ga", "1d", 0.5, 0.5, 0.5], ["Ga", "4i", 0, 0.5, 0.1996]], "relaxed_in": "r²SCAN", "starting_structure": "a calculated one from the Alexandria database"}, "ground_state": {"method": "r²SCAN", "program": "our DFT code", "energy_above_hull_meV_per_atom": 156, "magnetic_order": "none"}, "run_times": {"this_property": ["Our DFT code, r²SCAN single point with Bader charges (7 atoms, 640 k-points): 33 s on 4 vCPUs (Intel Xeon)."]}}